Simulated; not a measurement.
{"formula": "C7H6ClFN2S", "space_group": "P-1", "property": "refractive index and optical absorption", "method": {"name": "r²SCAN+rVV10 by independent particles, moved to HSE06's gap, without excitons, local fields, phonons or spin–orbit coupling", "program": "dft", "known_error": "In our tests on three crystals of molecules or rare-gas atoms the refractive index was 6 to 9% too high, partly because their relaxed cells are denser than the measured ones."}, "notes": ["Local fields, which are strong in a molecule or a molecular ion, would lower the index most along its bonds, and can halve the birefringence.", "The onsets rest on HSE06's gap, which is too narrow in such crystals, and leave out excitons, which lower a real edge and so take back much of that error, or reverse it. In our two tests, that gap lay 0.3 and 0.4 eV above the measured edge of absorption.", "Coordinates of k are in the reciprocal axes of the conventional cell.", "The remaining notes are on the crystal's structure and ground state.", "In a crystal of molecules, the gap in r²SCAN+rVV10 was typically 35 to 45% narrower than by G₀W₀ in our tests."], "structure": {"cell": {"a": 5.339, "b": 8.38, "c": 9.471, "alpha": 104.18, "beta": 95.66, "gamma": 93.76}, "sites": [["C", "2i", 0.074, 0.446, 0.2493], ["C", "2i", 0.0883, 0.7877, 0.0131], ["C", "2i", 0.134, 0.3141, 0.0023], ["C", "2i", 0.1454, 0.6587, 0.7636], ["C", "2i", 0.2142, 0.4323, 0.1317], ["C", "2i", 0.229, 0.7741, 0.8959], ["C", "2i", 0.3731, 0.7691, 0.5905], ["H", "2i", 0.1367, 0.5373, 0.3513], ["H", "2i", 0.1212, 0.9217, 0.6865], ["H", "2i", 0.3285, 1.0094, 0.5896], ["H", "2i", 0.348, 0.5287, 0.6005], ["H", "2i", 0.3855, 0.5127, 0.1401], ["H", "2i", 0.4039, 0.8519, 0.9078], ["N", "2i", 0.2694, 0.9109, 0.6273], ["N", "2i", 0.2913, 0.6433, 0.6451], ["S", "2i", 0.3967, 0.2553, 0.5232], ["Cl", "2i", 0.1965, 0.9245, 0.1794], ["F", "2i", 0.2703, 0.2985, 0.8887]], "relaxed_in": "r²SCAN+rVV10", "starting_structure": "a measured one from the Crystallography Open Database"}, "values": {"refractive_index_at_long_wavelengths": 1.82, "electronic_permittivity": 3.32, "refractive_index_at_589_nm": 1.87, "refractive_index_at_589_nm_by_polarisation": {"at 47° from b": 1.64, "at 43° from b": 1.91, "at 33° from c": 2.05}, "birefringence_at_long_wavelengths": 0.36, "birefringence_at_589_nm": 0.408, "abbe_number": 21, "onset_of_direct_absorption_at_1_per_μm_eV": 4.36, "onset_above_band_gap_eV": 0.08, "onset_of_direct_absorption_at_10_per_μm_eV": 4.46, "direct_absorption_at_589_nm_per_μm": 0, "efficiency_of_an_ideal_solar_cell_0.5_μm_thick_by_direct_absorption_percent": 0.0}, "ground_state": {"method": "r²SCAN+rVV10", "program": "dft", "energy_above_hull_meV_per_atom": 280, "magnetic_order": "none"}, "notes_on_the_results": {"notes": ["Every transition is moved up by 0.86 eV, which makes the least direct gap 4.31 eV, as in HSE06. The band gap in HSE06 is 4.27 eV, and without phonons nothing is absorbed between the two.", "The transition across r²SCAN+rVV10's least direct gap, at the zone-boundary point k = (0.5, 0, −0.5), is forbidden or nearly so: its Kane energy 2|p|²/m is under 0.01 eV. The first transition at that point whose mean Kane energy is 1 eV or more lies 0.51 eV higher.", "Some polarisation reaches 1 per μm at 4.34 eV, and at 4.51 eV all of them do, a spread of 0.17 eV. The first polarisation lies at 32° from a and the last at 30° from b, 41° apart.", "Up to 11 eV, the mean ε₂, smoothed by 0.1 eV, has peaks of 4.1 at 5.0 eV, 4.6 at 6.0 eV and 2.2 at 9.5 eV."]}, "run_times": {"this_property": ["HSE06 single point with band energies (36 atoms, 18 k-points, bands at 7 k-points): 20 s on 16 vCPUs (AMD EPYC).", "r²SCAN+rVV10 single point with independent-particle optics (36 atoms, 48 k-points, 24-point k-mesh for the optics, 158 bands, k·p interpolation between the k-points): 22 s on 16 vCPUs (AMD EPYC).", "r²SCAN+rVV10 single point with independent-particle optics (36 atoms, 48 k-points, 1 k-point for the optics, 53 empty bands): 24 s on 16 vCPUs (Intel Xeon).", "Together these used 18 vCPU-minutes."]}}